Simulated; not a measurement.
{"formula": "In2TeS4", "space_group": "I4/m", "property": "spin–orbit splittings at the band edges", "method": {"name": "r²SCAN with spin–orbit coupling", "program": "dft", "known_error": "In our tests on 11 semiconductors with no atom heavier than tellurium, r²SCAN's split-off energies were typically 5% under the measured ones (in Carrier and Wei, arXiv:cond-mat/0403409), while its gaps are usually too narrow, and its spin splittings have had only one test against measurement (Sakano et al., arXiv:1205.3005)."}, "notes": ["The bands, and so the gap, were made self-consistent with spin–orbit coupling, with no atom moved.", "The crystal has an inversion, which with time reversal keeps every level twofold, so no band's spins are split.", "Coordinates of k are in the reciprocal axes of the conventional cell.", "The remaining notes are on the crystal's structure and ground state.", "The gap in r²SCAN+rVV10 is typically 20 to 30% too narrow, by our tests."], "structure": {"cell": {"a": 7.276, "c": 6.757}, "sites": [["In", "4d", 0, 0.5, 0.25], ["Te", "2a", 0, 0, 0], ["S", "8h", 0.1811, 0.3242, 0]], "relaxed_in": "r²SCAN+rVV10", "starting_structure": "a calculated one from the Alexandria database"}, "values": {"r²SCAN_gap_without_the_coupling_eV": 1.87, "r²SCAN_gap_with_the_coupling_eV": 1.89, "valence_top_at": "zone-boundary point k = (0.5, 0.5, 0)", "conduction_bottom_at": "near k = (0.24, 0.16, 0)", "valence_spin_splitting_meV": 0, "valence_spin_splitting_coefficient_α_eV_Å": 0, "conduction_spin_splitting_meV": 0, "conduction_spin_splitting_coefficient_α_eV_Å": 0}, "ground_state": {"method": "r²SCAN+rVV10", "program": "dft", "energy_above_hull_meV_per_atom": 48, "magnetic_order": "none"}, "notes_on_the_results": {"notes": ["Without the coupling, neither edge is a threefold level that lies clear of the other bands, so no split-off energy is given."]}, "run_times": {"this_property": ["r²SCAN single point, 2 runs (7 atoms): 4 s (4×4×4 k-mesh) and 7 s (6×6×6 k-mesh) on 4 vCPUs (AMD EPYC).", "r²SCAN single point with band energies, 5 runs (7 atoms, 4×4×4 k-mesh): from 5 s (bands at 15 k-points) to 11 s (bands at 55 k-points) on 4 vCPUs (AMD EPYC), summing to 34 s.", "r²SCAN+SOC single point with band energies (7 atoms, 4×4×4 k-mesh, with a search for the band edges over many further k-points): 5 s on 16 vCPUs (AMD EPYC).", "Together these used 4.3 vCPU-minutes."]}}